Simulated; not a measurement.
{"formula": "Ag7ZnGa2Sn2", "space_group": "Cmmm", "property": "Mössbauer parameters", "of": {"nucleus": "119Sn"}, "method": {"name": "r²SCAN", "program": "dft", "known_error": "In our tests its isomer shifts missed 27 measured ones by 0.12 mm/s on average, and its splittings were typically a quarter off, and too large for tin(II)."}, "notes": ["The parameters are for atoms at rest. Velocities are for the γ ray of 23.87 keV. The splitting has the sign of eQVzz, for the excited level's tabulated quadrupole moment Q of −132 mb (Stone, IAEA, INDC(NDS)-0833, 2021).", "The isomer shift is against CaSnO₃ or SnO₂, from the density at the nucleus by a straight line that is fitted to the measured shifts of 27 sites. How well it ranks similar crystals hasn't been tested.", "Spin–orbit coupling is left out, which can move the gradients at and beside Sn. In our tests it moved some heavy elements' by next to nothing, and Bi's in Bi₂Se₃ by over half.", "The remaining notes are on the crystal's structure and ground state.", "r²SCAN puts grey tin, the reference for Sn, about 0.1 eV per atom too far below white tin, the metal (against the real difference in Mehl et al., arXiv:2010.07168). So a metal's formation energy can be about 0.1 eV too high for each Sn atom, as our fit to measured intermetallics also finds, with a wide scatter. That changes its energy above the hull only where elemental Sn is a competing phase."], "values": {"sites": {"Sn": {"isomer_shift_mm_per_s": 2.26, "quadrupole_splitting_mm_per_s": 0.18, "Vzz_1e21_V_per_m2": -2.05, "asymmetry": 0.53, "Vzz_axis": "along c"}}}, "structure": {"cell": {"a": 5.846, "b": 5.872, "c": 13.072}, "sites": [["Ag", "2a", 0, 0, 0], ["Ag", "4h", 0.2396, 0, 0.5], ["Ag", "8m", 0.25, 0.25, 0.1504], ["Zn", "2b", 0.5, 0, 0], ["Ga", "4k", 0, 0, 0.3147], ["Sn", "4l", 0, 0.5, 0.3161]], "relaxed_in": "r²SCAN", "starting_structure": "a calculated one from the Alexandria database"}, "ground_state": {"method": "r²SCAN", "program": "dft", "energy_above_hull_meV_per_atom": 101, "magnetic_order": "none"}, "notes_on_the_results": {"notes": ["At Sn, a coarser mesh of k-points changes the quadrupole splitting by 0.03 mm/s.", "By Löwdin's projections, Sn's valence shell holds 1.48 s and 2.82 p electrons, of which the p orbital along the axis of Vzz holds 1.09 electrons, and the two across it 0.86 each on average. These counts move charge from anions to cations, so they compare only between sites with like neighbours, and to about 0.03 electron. In our tests such counts followed large changes of a gradient, but not always those of about 10%. In a few test crystals an s electron was worth about +3.6 mm/s of shift, and a p electron −0.4.", "The remaining notes are on the crystal's structure and ground state.", "The crystal's relaxation began in space group C2/m with 12 atoms in the primitive cell, and ended within 0.03 Å of the higher symmetry of space group Cmmm."]}, "run_times": {"this_property": ["r²SCAN single point with electric field gradients, 2 runs (12 atoms): 16 s (864 k-points) and 33 s (392 k-points) on 16 vCPUs.", "r²SCAN single point (12 atoms, 392 k-points): 19 s on 16 vCPUs (AMD EPYC).", "Together these used 18 vCPU-minutes."]}}